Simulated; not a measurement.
{"material": "amorphous Sb₂₂Te₅₉Se₁₉", "family": "selector and phase-change alloys", "design": {"base": "Te", "second": "Sb", "second_percent": 22, "third": "Se", "third_percent": 19, "fourth": null, "fourth_percent": 0}, "nominal_atomic_percent": {"Sb": 22.0, "Se": 19.0, "Te": 59.0}, "method": "One cell of this glass, which learned potentials quenched from the melt and DFT then relaxed. One cell's values scatter about the glass's. The melts were cooled under a load, which was chosen to bring six trial glasses near their measured densities. So fast a quench leaves more disorder than a real glass has, and the composition may really crystallise or unmix. VASP then calculated the cells in r²SCAN+rVV10 at one k-point, without spin. A cell counts as relaxed if no force is over 0.15 eV/Å. A learned potential proposes how the ions follow a strain or a field, and directions in which it slides are pinned. That can leave one cell's modulus a fifth too high. The moduli are Voigt's averages, an upper bound. Neighbours are counted within 0.4 Å of the sum of their covalent radii but not across four-membered rings, and their means are over the atoms. The mean bond length averages each kind of bond's median. The formation energy is from the elements' crystals and molecules, whose runs had their own cutoff and k-meshes, with no correction. The electrons' responses are plain r²SCAN's. The spectrum is of independent electrons on a finer mesh, with the empty bands raised by HSE06's shift. Tauc's line is fitted where α is 100,000 to 400,000 per cm. The index is at 1550 nm, from that spectrum alone. The index leaves out the defects' absorption, below the Tauc gap or under 0.25 eV in r²SCAN. A nearly gapless cell's index can be a fifth from the others'.", "check_against_measurements": {"summary": "Against measurements on chalcogenide films and glasses, this method's mean error, and its root-mean-square error in a change, were: density 3% low and 4% (32 cases, and 1 with no value); Young's modulus 14% low and 20% (32 cases); index 7% high and 11% (18 cases); dielectric constant κ 4% high and 24% (8 cases, and 2 with no value); Tauc gap 22% low and 29% (27 cases). Over amorphous materials of all sorts, they were 1% high and 2% for 50 bond lengths, and 1% high and 13% for 53 coordination numbers. Between like materials the Tauc gap did no better than predicting no change. There were too few cases to judge dielectric constant κ. No formation energy or thermal conductivity was compared.", "properties": {"density": {"bar": "met", "least_change_taken_as_resolved": "10%"}, "Young's modulus": {"bar": "missed, with an error in a change of 20%, against a bar of 13% and 44% for predicting no change", "least_change_taken_as_resolved": "22%"}, "refractive index": {"bar": "missed, with an error in a change of 11%, against a bar of 3.5% and 22% for predicting no change", "least_change_taken_as_resolved": "13%"}, "mean bond length": {"bar": "missed, with an error in a change of 2.7% among films, against a bar of 2% and 22% for predicting no change", "least_change_taken_as_resolved": "4%"}, "mean coordination number": {"bar": "missed, with an error in a change of 13% (15% among films), against a bar of 10% and 69% for predicting no change", "least_change_taken_as_resolved": "17%"}}, "failed": {"Tauc gap, between like materials": "an error in a change of 29%, against a bar of 9% and 24% for predicting no change"}}, "atoms_in_the_cell": {"Sb": 22, "Se": 19, "Te": 59}, "density_g_per_cm3": 5.751, "youngs_modulus_gpa": 21.269, "mean_coordination": 2.46, "mean_bond_length_angstrom": 2.823, "formation_energy_ev_per_atom": 0.005, "bulk_modulus_gpa": 18.368, "shear_modulus_gpa": 8.136, "failures": [], "structure_from_the_learned_potential": {"cubic_cell_side_angstrom": 14.876, "positions_angstrom": {"Sb": [[8.428, 12.997, 4.847], [4.958, 13.774, 6.569], [10.969, 1.511, 5.976], [14.773, 5.574, 0.925], [7.886, 11.136, 0.167], [5.638, 3.34, 8.669], [2.894, 5.455, 4.052], [5.221, 8.383, 1.982], [1.379, 9.046, 2.736], [1.96, 8.863, 7.049], [14.568, 11.607, 10.101], [6.26, 9.161, 11.903], [0.009, 0.136, 4.324], [10.473, 10.305, 11.969], [11.511, 12.179, 2.289], [14.028, 11.481, 6.135], [1.939, 2.709, 6.763], [14.777, 0.591, 9.409], [5.652, 9.94, 6.075], [10.42, 4.344, 3.009], [4.641, 12.612, 2.534], [9.711, 14.024, 11.269]], "Se": [[3.803, 8.351, 4.235], [1.526, 0.1, 6.56], [11.88, 12.566, 11.993], [12.38, 14.378, 4.989], [13.056, 9.456, 8.899], [11.057, 1.249, 10.134], [14.159, 3.201, 7.724], [8.554, 7.819, 10.72], [8.23, 11.536, 12.249], [7.191, 8.644, 14.312], [1.681, 3.118, 3.962], [9.428, 14.478, 6.836], [0.306, 12.448, 3.992], [14.77, 9.089, 5.285], [0.464, 6.592, 3.439], [10.782, 3.227, 0.657], [3.786, 11.644, 5.405], [6.23, 14.544, 4.454], [4.786, 2.34, 6.287]], "Te": [[12.394, 6.759, 11.688], [13.039, 3.563, 3.828], [0.166, 2.243, 0.473], [3.706, 1.75, 13.06], [12.968, 13.49, 8.541], [3.727, 5.58, 1.276], [14.849, 9.238, 13.244], [1.826, 9.181, 11.039], [10.005, 3.021, 11.848], [6.86, 4.827, 0.598], [13.647, 4.725, 13.038], [10.85, 10.941, 4.974], [0.085, 12.61, 0.113], [3.908, 11.099, 12.544], [12.132, 7.568, 3.694], [12.32, 6.988, 0.98], [9.014, 2.178, 4.063], [8.905, 8.833, 8.455], [1.75, 7.565, 14.758], [11.169, 7.164, 7.429], [3.293, 10.71, 0.875], [12.355, 13.858, 14.593], [9.073, 5.675, 6.281], [8.802, 3.534, 8.01], [6.973, 10.553, 3.05], [1.475, 11.649, 7.889], [6.651, 4.969, 11.274], [0.91, 0.332, 13.22], [1.753, 13.764, 10.735], [2.978, 2.472, 9.601], [5.817, 14.322, 11.298], [13.911, 10.185, 1.144], [6.506, 1.089, 0.992], [4.702, 8.951, 8.645], [5.531, 13.611, 14.846], [6.951, 0.783, 9.181], [0.186, 7.764, 9.038], [10.827, 5.022, 10.029], [5.815, 4.286, 4.796], [6.382, 2.814, 13.167], [13.329, 1.039, 11.808], [2.645, 5.811, 7.186], [7.296, 6.472, 2.969], [4.954, 11.889, 9.978], [9.509, 8.697, 3.855], [9.259, 13.863, 2.205], [12.946, 0.975, 1.768], [9.414, 5.054, 14.304], [2.537, 14.651, 2.013], [2.446, 4.165, 13.424], [13.551, 5.133, 6.181], [4.133, 1.978, 2.389], [5.377, 6.267, 6.985], [0.956, 4.144, 11.043], [4.591, 6.738, 11.803], [10.467, 11.073, 9.12], [10.529, 10.171, 0.468], [7.086, 12.062, 7.51], [9.568, 0.364, 13.752]]}}, "structure_relaxed_by_dft": {"cubic_cell_side_angstrom": 15.008, "positions_angstrom": {"Sb": [[8.525, 12.894, 4.835], [4.816, 14.058, 6.462], [11.091, 1.316, 5.887], [14.719, 5.644, 1.414], [7.995, 11.41, 0.104], [6.011, 3.315, 8.819], [3.122, 5.501, 4.302], [5.344, 8.245, 1.901], [1.422, 8.985, 2.9], [2.045, 8.669, 7.028], [14.573, 11.34, 10.09], [6.172, 9.488, 11.922], [14.98, 0.157, 4.231], [10.477, 10.514, 11.862], [11.589, 12.231, 2.179], [14.256, 11.661, 6.02], [1.981, 2.506, 6.857], [0.256, 0.274, 9.703], [5.695, 10.242, 6.268], [10.558, 4.37, 3.055], [4.718, 12.78, 2.664], [9.917, 14.195, 11.306]], "Se": [[3.946, 8.524, 4.182], [1.607, 14.967, 6.433], [12.03, 12.726, 12.142], [12.495, 14.371, 4.845], [13.198, 9.397, 8.745], [11.475, 1.36, 10.406], [14.371, 2.885, 7.635], [8.627, 8.258, 10.628], [8.321, 11.893, 12.144], [7.188, 8.968, 14.256], [1.835, 3.145, 4.345], [9.393, 14.526, 6.711], [0.351, 12.607, 3.852], [14.841, 9.271, 5.15], [0.609, 6.571, 3.781], [11.059, 3.495, 0.622], [3.728, 11.793, 5.483], [6.138, 14.529, 4.222], [5.17, 2.203, 6.528]], "Te": [[12.415, 6.987, 11.889], [13.127, 3.47, 3.99], [0.181, 2.511, 0.37], [3.901, 2.071, 12.715], [13.187, 13.543, 8.691], [3.707, 5.601, 1.385], [14.833, 9.256, 13.496], [1.692, 9.041, 11.221], [10.278, 3.046, 12.017], [7.034, 4.859, 0.436], [13.575, 4.951, 13.32], [10.871, 10.942, 4.805], [14.859, 12.689, 14.861], [3.631, 10.769, 12.947], [11.865, 7.331, 4.408], [12.513, 7.433, 1.619], [9.175, 2.103, 3.984], [8.959, 9.178, 8.328], [1.544, 7.438, 0.021], [10.998, 7.165, 7.481], [3.422, 10.611, 0.692], [12.366, 14.067, 14.657], [9.001, 5.558, 6.348], [8.891, 3.445, 8.139], [7.073, 10.545, 2.832], [1.473, 11.474, 7.964], [7.09, 5.498, 11.199], [1.168, 0.514, 13.66], [1.73, 13.417, 11.282], [3.082, 2.424, 10.081], [5.809, 14.454, 11.41], [13.997, 10.216, 1.195], [6.397, 1.121, 0.572], [4.628, 8.949, 8.583], [5.381, 13.661, 14.962], [7.285, 0.768, 9.522], [0.159, 7.644, 8.97], [10.853, 5.206, 10.262], [5.987, 4.176, 4.965], [6.682, 3.208, 12.826], [13.82, 1.059, 12.013], [2.908, 5.69, 7.417], [7.342, 6.37, 2.999], [4.149, 12.889, 9.719], [9.316, 8.74, 3.811], [9.262, 13.892, 2.25], [13.194, 1.026, 1.711], [9.612, 5.333, 14.533], [2.614, 14.798, 2.174], [2.434, 4.451, 13.629], [13.587, 4.959, 6.383], [4.179, 2.023, 2.199], [5.635, 6.274, 7.048], [0.65, 4.354, 11.495], [4.8, 6.956, 11.824], [10.714, 11.353, 8.997], [10.58, 10.272, 0.369], [6.748, 12.392, 7.89], [9.481, 0.349, 13.779]]}}, "run_times": ["melt and quench on a learned NEP in LAMMPS, and an anneal on PET-MAD-S 1.6, 6 runs (100 atoms): 674 to 760 s each on 4 vCPUs (Intel Xeon).", "r²SCAN+rVV10 relaxation in VASP, 6 runs (100 atoms): 1,064 to 3,123 s each on 16 vCPUs (AMD EPYC, Intel Xeon).", "a step, with no result, 4 runs: 128 to 150 s each on 16 vCPUs (AMD EPYC, Intel Xeon).", "r²SCAN+rVV10 elastic constants in VASP, 6 runs (100 atoms): 889 to 2,333 s each on 16 vCPUs (AMD EPYC, Intel Xeon).", "HSE06 levels in VASP, 4 runs (100 atoms): 207 to 260 s each on 16 vCPUs (AMD EPYC, Intel Xeon).", "r²SCAN optical spectrum in VASP, 4 runs (100 atoms): 526 to 843 s each on 16 vCPUs (AMD EPYC, Intel Xeon)."]}